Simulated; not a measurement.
{"formula": "Ba2ZnAsN", "space_group": "P2_1/m", "property": "surface energy and band edges", "of": {"face": "(0 0 1)", "termination": "Ba, with As at 0.67 Å beneath it as cut"}, "method": {"name": "r²SCAN+rVV10 on a slab, with HSE06 for the band edges that are marked so", "program": "dft", "known_error": "In our tests on ten faces, ionisation energies were on average 0.4 eV off in HSE06 and 0.8 in r²SCAN, and up to 1.1 and 1.7 too low (MgO), and seven faces' affinities 0.3 and 0.4 eV off on average, and up to 0.9 and 1.2; the surface energy is untested."}, "notes": ["The cut breaks 13.5 Ba–As (3.47 Å) bonds per nm², for the two new faces together.", "The slab is bare and stoichiometric. A learned potential (PET-OMat) chose its cut and starting positions, from which r²SCAN+rVV10 relaxed it, with its middle held. A reconstruction may have been missed."], "caution": "The crystal's structure or ground state is in some doubt; see the notes after the results.", "structure": {"cell": {"a": 7.117, "b": 4.17, "c": 9.127, "beta": 108.38}, "sites": [["Ba", "2e", 0.1846, 0.25, 0.379], ["Ba", "2e", 0.2083, 0.25, 0.9636], ["Zn", "2e", 0.5405, 0.25, 0.7502], ["As", "2e", 0.6603, 0.25, 0.3015], ["N", "2e", 0.8237, 0.25, 0.8279]], "relaxed_in": "r²SCAN+rVV10", "starting_structure": "a calculated one from the Alexandria database", "slab": {"atoms": 30, "thickness_A": 26.0, "surface_cell": {"a": 4.17, "b": 7.12, "gamma": 90.0}}}, "values": {"surface_energy_J_per_m2": 0.64, "ionisation_energy_eV": 2.46, "electron_affinity_eV": 1.59, "ionisation_energy_hse06_eV": 2.62, "electron_affinity_hse06_eV": 1.3, "gap_at_face_eV": 0.87, "tensile_surface_stress_averaged_over_directions_N_per_m": 0.5, "outer_atoms_move_out_from_slab_middle_A": {"Ba": -0.06}}, "ground_state": {"method": "r²SCAN+rVV10", "program": "dft", "energy_above_hull_meV_per_atom": 0, "magnetic_order": "none"}, "notes_on_the_results": {"notes": ["The remaining notes are on the crystal's structure and ground state.", "At its size, the gap in r²SCAN+rVV10 is typically 20 to 40% too narrow, by our tests, and can be under half the real one."]}, "run_times": {"this_property": ["The learned potential PET-OMat, first guess at the structure, which DFT may not use (10 atoms): 8 s on 4 vCPUs (AMD EPYC).", "The learned potential PET-OMat, screening and relaxations of candidate slabs, 3 runs (at most 128 atoms): from 36 s (1 face) to 3.1 min (14 faces) on 16 vCPUs (AMD EPYC), summing to 4.4 min.", "r²SCAN+rVV10 relaxation in a fixed cell, 6 runs (cell with vacuum): from 10 s (20 atoms, 18 k-points, 6 steps) to 58 s (30 atoms, 18 k-points, 5 steps) on 16 vCPUs, summing to 3.0 min.", "r²SCAN+rVV10 single point, 6 runs (cell with vacuum): from 11 s (30 atoms, 28 k-points) to 23 s (30 atoms, 21 k-points) on 16 vCPUs, summing to 88 s.", "r²SCAN+rVV10 single point, 6 runs: from 16 s (10 atoms, 112 k-points) to 23 s (20 atoms, 8 k-points, cell with vacuum) on 4 vCPUs (Intel Xeon), summing to 1.9 min.", "r²SCAN+rVV10 single point with band energies, 3 runs (30 atoms, cell with vacuum): from 19 s (28 k-points, bands at 21 k-points) to 36 s (21 k-points, bands at 21 k-points) on 16 vCPUs, summing to 77 s.", "r²SCAN+rVV10 single point with band energies, 2 runs (10 atoms, bands at 1 k-point): 12 s (70 k-points) and 16 s (72 k-points) on 4 vCPUs (Intel Xeon).", "HSE06 single point with band energies (10 atoms, 70 k-points, bands at 4 k-points): 23 s on 16 vCPUs (AMD EPYC).", "HSE06 single point, 3 runs (20 atoms, cell with vacuum): from 16 s to 60 s (both of those: 8 k-points) on 16 vCPUs, summing to 99 s.", "Together these used 3.4 vCPU-hours.", "These runs were for 3 cuts of its faces together."]}}